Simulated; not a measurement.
{"formula": "BaGaTaO5", "space_group": "C2/c", "property": "electronic permittivity and Born charges", "method": {"name": "HSE06 perturbation theory, with the ions held, on the structure from r²SCAN", "program": "dft", "known_error": "In our tests of HSE06 on 19 crystals without moments, the electronic permittivity was typically 2% from the measured one, and at worst 35% too low."}, "notes": ["The indices and the reflectance, at normal incidence, hold well below the gap and above the vibrations, and the polarisability is by Clausius and Mossotti's relation. A single permittivity is a mean over directions, and the single index and the reflectance follow from the mean electronic permittivity. The principal indices are listed lowest first, and the birefringence is their spread.", "Tensors have x along a and y in the plane of a and b, and a Born tensor is that of the atom at its site's listed position, with a row for each direction of the field. An element's sites are numbered in the structure's order.", "The structure's stability wasn't tested in HSE06.", "The values leave out spin–orbit coupling.", "The remaining notes are on the crystal's structure and ground state.", "In a wide-gap oxide of Ti, V, Nb, Ta, Mo or W, the gap in r²SCAN is typically 0 to 15% below the measured edge of absorption, by our tests."], "values": {"electronic_permittivity": 3.78, "refractive_index": 1.94, "principal_refractive_indices": [1.92, 1.943, 1.968], "birefringence": 0.048, "reflectance_below_the_gap": 0.103, "electronic_polarisability_Å3_per_formula_unit": 13.3, "electronic_permittivity_tensor": [[3.69, 0, 0.03], [0, 3.77, 0], [0.03, 0, 3.87]], "born_charges_e": [{"site": "Ba", "mean": 2.68, "tensor": [[2.71, 0, 0.32], [0, 2.9, 0], [0.35, 0, 2.41]]}, {"site": "Ga", "mean": 3.23, "tensor": [[3.09, 0, 0.52], [0, 3.6, 0], [-0.05, 0, 2.99]]}, {"site": "Ta", "mean": 6.98, "tensor": [[6.63, 0.28, -0.71], [0.53, 6.25, 0.05], [-0.11, 0.57, 8.06]]}, {"site": "O1", "mean": -2.99, "tensor": [[-1.9, 0, 1.81], [0, -1.82, 0], [1.7, 0, -5.25]]}, {"site": "O2", "mean": -2.43, "tensor": [[-1.9, 0.06, 0.04], [-0.02, -3.24, -0.73], [0.07, -0.8, -2.14]]}, {"site": "O3", "mean": -2.52, "tensor": [[-3.37, -0.79, -1.02], [-0.85, -2.23, -0.37], [-1.01, -0.41, -1.96]]}]}, "structure": {"cell": {"a": 7.081, "b": 9.457, "c": 7.555, "beta": 113.88}, "sites": [["Ba", "4e", 0, 0.3316, 0.25], ["Ga", "4e", 0, 0.6895, 0.25], ["Ta", "4a", 0, 0, 0], ["O", "4e", 0, 0.0544, 0.25], ["O", "8f", 0.0888, 0.1967, 0.599], ["O", "8f", 0.2074, 0.4324, 0.9063]], "relaxed_in": "r²SCAN", "starting_structure": "a calculated one from the Alexandria database"}, "ground_state": {"method": "r²SCAN", "program": "dft", "energy_above_hull_meV_per_atom": 19, "magnetic_order": "none"}, "run_times": {"this_property": ["HSE06 single point (16 atoms, 16 k-points): 13 s on 16 vCPUs (AMD EPYC).", "HSE06 DFPT permittivity and Born charges with their ground state (16 atoms, 16 k-points, further k-points of its own for the field's response): 75 s on 16 vCPUs (AMD EPYC).", "Together these used 23 vCPU-minutes."]}}